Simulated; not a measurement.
{"formula": "La8Ru3Rh", "space_group": "Cm", "property": "Bader charges", "method": {"name": "r²SCAN, with Bader's analysis of the density", "program": "our DFT code", "known_error": "In our tests on over 100 crystals, our DFT code's and VASP's mean charges of an element differed by 0.01 e in the median, and by about 0.3 e at most, in perchlorates, where our DFT code's match a calculation with all the electrons."}, "notes": ["Sites are numbered by element in the order of the structure's list, and are given only where an element's atoms differ by 0.05 e or more.", "A Bader charge is not an oxidation state: in a salt it's usually smaller, and in an alloy it also counts how the atoms share the space.", "Our own script averages the atoms' charges, and gives any maximum of the density on a bond between two like atoms of a non-metal or metalloid to those atoms.", "Electrons between the atoms, as in an electride, count as an atom's unless the density has a maximum there."], "structure": {"cell": {"a": 17.275, "b": 5.638, "c": 9.17, "beta": 108.24}, "sites": [["La", "2a", 0, 0, 0], ["La", "2a", 0.0986, 0, 0.6678], ["La", "2a", 0.2069, 0, 0.3538], ["La", "2a", 0.3097, 0, 0.0058], ["La", "2a", 0.4292, 0, 0.6788], ["La", "2a", 0.5368, 0, 0.3224], ["La", "2a", 0.7743, 0, 0.6955], ["La", "2a", 0.8834, 0, 0.342], ["Ru", "2a", 0.0557, 0, 0.3069], ["Ru", "2a", 0.2588, 0, 0.723], ["Ru", "2a", 0.9531, 0, 0.7131], ["Rh", "2a", 0.3634, 0, 0.3199]], "relaxed_in": "r²SCAN", "starting_structure": "a calculated one from the Alexandria database"}, "values": {"mean_charges_e": {"La": 0.89, "Ru": -1.78, "Rh": -1.8}, "charges_of_unlike_sites_e": {"La1": 0.74, "La2": 0.93, "La3": 0.93, "La4": 0.74, "La5": 1.1, "La6": 0.79, "La7": 0.75, "La8": 1.13, "Ru1": -1.82, "Ru2": -1.76, "Ru3": -1.75}, "mean_basin_volumes_Å3": {"La": 35.9, "Ru": 34.2, "Rh": 34.6}}, "ground_state": {"method": "r²SCAN", "program": "our DFT code", "energy_above_hull_meV_per_atom": 84, "magnetic_order": "none"}, "run_times": {"this_property": ["Our DFT code, r²SCAN single point with Bader charges (12 atoms, 225 k-points): 36 s on 16 vCPUs (Intel Xeon)."]}}